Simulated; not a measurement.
{"formula": "LaYAu4", "space_group": "C2/m", "property": "plasma frequency and Fermi velocity", "method": {"name": "r²SCAN", "program": "The DFT code and BoltzTraP2 26.3.1", "known_error": "In our tests on 28 metals, its plasma frequencies missed the measured ones by 13% in the median and were mostly too high, most of all in the magnets Fe and FeSn, at 1.7 and 2.6 times the measured."}, "notes": ["BoltzTraP2 interpolated the bands from 1171 irreducible k-points. The sums over the Fermi surface are at 300 K, without spin–orbit coupling. The plasma frequency is Drude's, unscreened. All electrons are taken to have one mean free path λ, which isn't calculated. Correlations that make electrons heavier are left out."], "structure": {"cell": {"a": 9.552, "b": 3.898, "c": 7.721, "beta": 108.36}, "sites": [["La", "2a", 0, 0, 0], ["Y", "2c", 0, 0, 0.5], ["Au", "4i", 0.3338, 0, 0.6678], ["Au", "4i", 0.3428, 0, 0.2087]], "relaxed_in": "r²SCAN", "starting_structure": "a calculated one from the Alexandria database"}, "values": {"plasma_frequency_eV": 4.68, "rms_fermi_velocity_1e5_m_per_s": 6.53, "resistivity_times_mean_free_path_1e-16_ohm_m2": 15.4, "lowest_plasma_frequency_eV": 4.41, "highest_plasma_frequency_eV": 4.93, "resistivity_times_mean_free_path_along_best_axis_1e-16_ohm_m2": 13.6, "resistivity_times_mean_free_path_along_worst_axis_1e-16_ohm_m2": 17.5}, "ground_state": {"method": "r²SCAN", "program": "dft", "energy_above_hull_meV_per_atom": 40, "magnetic_order": "none"}, "notes_on_the_results": {"notes": ["The plasma frequency is 4.93 eV at 9° from a, 4.69 along b and 4.41 at 9° from the normal to the ab plane, with a root mean square of 4.68. On their own k-mesh, these sums have 0.45 states per eV and atom at the Fermi level.", "The resistivity times λ is 13.6 × 10⁻¹⁶ Ω m² at 3° from the normal to the bc plane, 15.4 along b and 17.5 at 3° from c, with a harmonic mean of 15.4."]}, "run_times": {"this_property": ["r²SCAN single point with band energies, 5 runs (6 atoms, 384 k-points): from 11 s (bands at 404 k-points) to 17 s (bands at 1,171 k-points) on 16 vCPUs (AMD EPYC), summing to 64 s.", "BoltzTraP2, band interpolation and Boltzmann transport, 3 runs (6 atoms, 4 bands): from 7 s (164 irreducible k-points) to 10 s (1,171 irreducible k-points) on 4 vCPUs (Intel Xeon), summing to 24 s.", "Together these used 19 vCPU-minutes."]}}